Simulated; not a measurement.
{"formula": "CuGaTe2", "space_group": "P3m1", "property": "Seebeck coefficient against doping and temperature", "of": {"carriers": "holes"}, "method": {"name": "Boltzmann equation at a constant relaxation time, on r²SCAN's bands with spin–orbit coupling and without rVV10", "program": "The DFT code and BoltzTraP2 26.3.1", "known_error": "In our tests on six undoped semimetals at 300 K, it had the wrong sign in four, and missed the measured coefficients by 9 to 177 μV/K. In later tests with the DFT code on ScAs and WSi₂, whose bands overlap by over 1 eV, it had the right signs, and missed their small coefficients by up to 7 μV/K. Our only test on a doped crystal whose bands overlap by over 0.1 eV in r²SCAN was Cu₃SbSe₄, which is really a semiconductor, and there it missed measured coefficients by up to 340 μV/K."}, "notes": ["BoltzTraP2 interpolated the bands from 512 k-points that symmetry leaves distinct, and misses further points near the edges by about 4 meV.", "Each mass is that of one parabolic band with as many holes and the same conductivity or Seebeck coefficient. Those are of the holes alone, and count the undoped crystal's own among them.", "The values without an axis are for grains of all orientations side by side.", "While one sign of carrier conducts, the coefficient depends on how the relaxation time changes with energy, and not on its length. The second set of values has scattering in proportion to the density of states, which in doped crystals missed measurements by more, nearly always falling short, and sometimes had the wrong sign. Among undoped semimetals it had the measured sign in CoSi, NbP, NbAs, TaAs and ScAs, but on r²SCAN's bands not in Fe₂VAl.", "Doping only moves the Fermi level in the static crystal's bands, which is crude at 10²¹ per cm³. Phonon drag and polarons are left out, and whether the crystal can be so doped or so heated isn't calculated.", "The remaining notes are on the crystal's structure and ground state.", "r²SCAN+rVV10 puts Cu's and Ag's filled d levels too high, so such a compound's gap is typically 0.6 to 1.1 eV too narrow, and can close."], "caution": "Some of these results are doubtful; see the notes after them.", "structure": {"cell": {"a": 4.24, "c": 6.964}, "sites": [["Cu", "1a", 0, 0, 0], ["Ga", "1b", "1/3", "2/3", 0.4562], ["Te", "1a", 0, 0, 0.626], ["Te", "1b", "1/3", "2/3", 0.0898]], "relaxed_in": "r²SCAN+rVV10", "starting_structure": "a calculated one from the Alexandria database"}, "values": {"net_doping_per_cm3": [1e+18, 1e+19, 1e+20, 1e+21], "seebeck_coefficient_microvolt_per_K": {"300 K": [-43, -42, -27, 29], "600 K": [-72, -70, -58, 50], "900 K": [-80, -79, -69, 48]}, "seebeck_coefficient_with_scattering_by_density_of_states_microvolt_per_K": {"300 K": [-20, -19, -6, 13], "600 K": [-17, -16, -7, 33], "900 K": [-16, -15, -8, 41]}, "seebeck_coefficient_by_axis_microvolt_per_K": {"a": {"300 K": [-40, -38, -20, 29], "600 K": [-66, -64, -50, 53], "900 K": [-74, -73, -61, 55]}, "c": {"300 K": [-53, -53, -51, 29], "600 K": [-92, -92, -89, 27], "900 K": [-106, -106, -103, 1]}}, "conductivity_over_relaxation_time_1e18_per_ohm_m_s": {"300 K": [23, 23, 21, 32], "600 K": [31, 30, 28, 34], "900 K": [39, 39, 37, 39]}, "conductivity_over_relaxation_time_by_axis_1e18_per_ohm_m_s": {"a": {"300 K": [26, 26, 24, 43], "600 K": [36, 36, 34, 45], "900 K": [47, 47, 45, 50]}, "c": {"300 K": [18, 17, 16, 9.9], "600 K": [20, 20, 18, 12], "900 K": [23, 23, 21, 15]}}, "undoped_seebeck_coefficient_microvolt_per_K": {"300 K": -43, "600 K": -72, "900 K": -80}, "undoped_seebeck_coefficient_with_scattering_by_density_of_states_microvolt_per_K": {"300 K": -20, "600 K": -17, "900 K": -16}, "undoped_seebeck_coefficient_by_axis_microvolt_per_K": {"a": {"300 K": -40, "600 K": -66, "900 K": -74}, "c": {"300 K": -53, "600 K": -92, "900 K": -106}}, "undoped_conductivity_over_relaxation_time_1e18_per_ohm_m_s": {"300 K": 23, "600 K": 31, "900 K": 39}, "undoped_conductivity_over_relaxation_time_by_axis_1e18_per_ohm_m_s": {"a": {"300 K": 26, "600 K": 36, "900 K": 47}, "c": {"300 K": 18, "600 K": 20, "900 K": 23}}, "undoped_carriers_of_each_sign_per_cm3": {"300 K": 1.6e+20, "600 K": 2.5e+20, "900 K": 3.6e+20}, "fermi_level_below_the_valence_band_top_eV": {"300 K": [0.11, 0.11, 0.13, 0.32], "600 K": [0.12, 0.12, 0.14, 0.31], "900 K": [0.13, 0.13, 0.15, 0.31]}, "conductivity_mass_in_electron_masses": {"300 K": [0.45, 0.45, 0.48, 0.89], "600 K": [0.58, 0.58, 0.6, 0.86], "900 K": [0.69, 0.69, 0.7, 0.84]}, "seebeck_mass_in_electron_masses": {"300 K": [0.89, 0.9, 0.91, 0.99], "600 K": [0.86, 0.86, 0.86, 1.1], "900 K": [0.92, 0.92, 0.93, 1.1]}, "highest_power_factor_over_relaxation_time_1e10_W_per_m_K2_s": {"300 K": 2.7, "600 K": 8.5, "900 K": 8.9}, "doping_at_that_power_factor_per_cm3": {"300 K": 1e+21, "600 K": 1e+21, "900 K": 1e+21}, "seebeck_coefficient_at_that_power_factor_microvolt_per_K": {"300 K": 29, "600 K": 50, "900 K": 48}, "overlap_of_these_bands_eV": 0.18}, "ground_state": {"method": "r²SCAN+rVV10", "program": "dft", "energy_above_hull_meV_per_atom": 76, "magnetic_order": "none"}, "notes_on_the_results": {"notes": ["The undoped crystal's own electrons and holes change the coefficient by 10 μV/K or more up to 10²⁰ per cm³ at 300 K, up to 10²¹ at 600 K and up to 10²¹ at 900 K, and the second set's often at heavier doping and lower temperature too. Those values, of which some even have their sign reversed, hang on the overlap, and on giving electrons and holes the same relaxation time. r²SCAN can close a real gap.", "The bands have an overlap of 0.18 eV, against an overlap of 0.21 eV without spin–orbit coupling. A narrow gap or an overlap can change much with the method, and these results with it.", "Within 0.3 eV of their top, the valence bands have maxima at a point near k = (0, 0, 0.3) (2 valleys) and at a point near k = (0.04, 0.01, 0.2) (2 valleys, in one spin–orbit branch, 0.01 eV lower). Here k is in the reciprocal axes of the conventional cell. Valleys with a barrier of under 15 meV between them count as one. Where the coupling parts the spins, a valley that is named for a point may lie beside it.", "If the real crystal has a gap, even HSE06 may leave it too narrow or closed, since the structure was relaxed without one, which can move the bonds that set it.", "The undoped values hang on the overlap, and the coefficient above all on the assumption that electrons and holes have the same relaxation time.", "The highest power factor is sought among the dopings of 10¹⁷ to 10²¹ per cm³ that give the coefficient the carriers' own sign, and leave the Fermi level within 0.5 eV of the overlap. At 300, 600 and 900 K it is still rising at one of those limits. At 300, 600 and 900 K its coefficient is under 100 μV/K in size, so the carriers' own conduction of heat would leave a poor thermoelectric.", "The remaining notes are on the crystal's structure and ground state.", "The crystal lies 76 meV per atom above another structure of this formula, a measured one (COD 1542204) in space group I-42d."]}, "run_times": {"this_property": ["r²SCAN single point, 2 runs (4 atoms): 5 s (108 k-points) and 66 s (2,304 k-points) on 4 vCPUs (Intel Xeon).", "r²SCAN single point with band energies, 3 runs (4 atoms, 450 k-points): from 9 s (bands at 24 k-points) to 46 s (bands at 231 k-points) on 4 vCPUs (Intel Xeon), summing to 66 s.", "r²SCAN single point with band energies (4 atoms, 450 k-points, bands at 824 k-points): 10 s on 16 vCPUs (AMD EPYC).", "r²SCAN+SOC single point with band energies, 4 runs (4 atoms, 576 k-points): from 9 s (bands at 63 k-points) to 21 s (bands at 56 k-points) on 16 vCPUs, summing to 59 s.", "BoltzTraP2, band interpolation and Boltzmann transport (4 atoms, 10 bands, 512 irreducible k-points): 57 s on 4 vCPUs (AMD EPYC).", "BoltzTraP2, band interpolation and search for valleys (4 atoms, 10 bands, 512 irreducible k-points): 44 s on 4 vCPUs (AMD EPYC).", "Together these used 34 vCPU-minutes."]}}